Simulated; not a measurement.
{"formula": "Nd", "space_group": "P6_3/mmc", "property": "Bader charges", "method": {"name": "r²SCAN, with Bader's analysis of the density", "program": "our DFT code", "known_error": "In our tests on ten compounds of lanthanides with 4f in the core, our DFT code's charge on the lanthanide was 0.03 to 0.08 e higher than VASP's, and no other element's differed by more."}, "notes": ["Sites are numbered by element in the order of the structure's list, and are given only where an element's atoms differ by 0.05 e or more.", "A Bader charge is not an oxidation state: in a salt it's usually smaller, and in an alloy it also counts how the atoms share the space.", "Our own script averages the atoms' charges, and gives any maximum of the density on a bond between two like atoms of a non-metal or metalloid to those atoms.", "Electrons between the atoms, as in an electride, count as an atom's unless the density has a maximum there.", "The remaining notes are on the crystal's structure and ground state.", "Nd is calculated as trivalent, with its 4f electrons held in the core, so their moment and levels are left out. Its PAW file is pslibrary's, regenerated with an added f projector that was set by agreement with VASP."], "values": {"mean_charges_e": {"Nd": 0.0}, "charges_of_unlike_sites_e": {"Nd1": 0.08, "Nd2": -0.08}, "mean_basin_volumes_Å3": {"Nd": 35.6}}, "structure": {"cell": {"a": 3.714, "c": 11.911}, "sites": [["Nd", "2a", 0, 0, 0], ["Nd", "2c", "1/3", "2/3", 0.25]], "relaxed_in": "r²SCAN", "starting_structure": "a measured one from the Crystallography Open Database"}, "ground_state": {"method": "r²SCAN", "program": "our DFT code", "energy_above_hull_meV_per_atom": 0, "magnetic_order_without_4f_moments": "none"}, "run_times": {"this_property": ["Our DFT code, r²SCAN single point with Bader charges (4 atoms, 1,944 k-points): 19 s on 4 vCPUs (AMD EPYC)."]}}